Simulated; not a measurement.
{"film": "amorphous In–Zn oxide (In:Zn = 1:5)", "defect": "an oxygen vacancy", "method": "Plane-wave PAW DFT in VASP 6.6.1, with the potentials In_d, Ga_d_GW, Zn, O and H, at 450 eV, in a periodic amorphous cell of about 72 metal atoms, made self-consistent at the one k-point (¼, ¼, ¼). Each run begins with a rough one in PBEsol, which in a charged cell gives a BRMIX warning, as it starts from neutral atoms. Every run is a single point at a structure that r²SCAN relaxed in our DFT code, in a cell that a learned potential had quenched. A defect's structure is a minimum from a search about one site. It needn't be the lowest there, nor its charge the stable one. The cell has one defect for about 100 O, and a uniform background cancels any charge. Its O are matched to the perfect film's by the least movement, which also names any vacant site, and a distance from the defect is from the nearest of that site and its H. r²SCAN and LAK are meta-GGAs, and HSE06 is a screened hybrid. A hyperfine coupling, as ESR or ENDOR sees it, is between the cell's one unpaired electron and a nucleus, with the atoms at rest, scalar relativity and no spin–orbit coupling. It has an isotropic (Fermi contact) part and a dipolar one, and its principal values include both. The core's polarisation is included for O, and left out for the metals. The nuclear g-factors are 5.586 for ¹H, −0.758 for ¹⁷O, 1.231 for ¹¹⁵In, 1.344 for ⁶⁹Ga and 0.350 for ⁶⁷Zn, from PySCF's table. An atom's spin is that within its own sphere, so the atoms' spins add up to less than one, and H's small sphere holds only about 37% of a neutral H atom's. The spread is the share of the atoms over which the spin lies, by the participation ratio of their spins' sizes. The pattern's standard deviation is that in field of all the ESR lines together, resolved splittings included, from the couplings of all the cell's In, Ga and H, taken as those isotopes, over all directions, at a g of 2 and in a much greater field. It isn't one line's width, and where one nucleus gives most of it, ESR may see separate lines. In, Ga and Zn count as bonded to O within 2.65, 2.35 and 2.5 Å, and to H within 2.45, 2.2 and 2.25, and H to O within 1.3.", "film's_making": "The film is modelled by 6 cubic, periodic and stoichiometric cells of 150 atoms, with no surface and no hydrogen of their own. A learned potential cooled each from a melt, at 30 K/ps from 1,900 to 700 K, at no pressure. Most compositions were cooled more slowly, but those like this one then tend to crystallise. 2 more of this film's cells were dropped for beginning to crystallise. r²SCAN relaxed the cells to zero pressure, though a cube keeps a shear stress of about 1 GPa, and aged them: it put a vacancy (neutral, and +2) or a proton at each O, or a hydride beside each metal atom, relaxed, undid that and relaxed again, and kept any form that was over 0.04 eV lower with no O–O or metal–metal bond. A wider search can still find lower ones. A sputtered or ALD film isn't made so, and its structure may differ.", "known_errors": "Such a form is almost never the stable one, and many sites have none. Of about 2,100, 99% lay over the mean of the two neighbouring charges in HSE06, and a neutral H atom by 1.7 to 3.2 eV. In eight small radicals in r²SCAN, each element's largest principal values were on average within 3% of those of PySCF with all electrons. In another, whose spin lies in a p orbital of O, r²SCAN's isotropic part there was 50% too large, and HSE06's 4%. At a Zn with spin in its d shell, the core's term that is left out can exceed the isotropic coupling. In six defects' cells in r²SCAN, four k-points moved the largest isotropic coupling by at most 3%, though in three the gap closed, so a larger cell, which wasn't tried, might not hold the electron so. LAK's and HSE06's values are at r²SCAN's structure, and would differ at their own. No second code has repeated a film.", "lab_check": "Against the largest principal values at ten nuclei, of interstitial Zn in ZnSe, H in CaF₂, muonium in MgO and the radicals ZnH, GaO and InO, HSE06's median miss was 5%, with eight within 30%, which passes our bars of 15% and three quarters. r²SCAN's was 5%, and LAK's 6%. But the only Ga and In among them, in GaO and InO, were 46 and 68% too small in HSE06, 30 and 44% in r²SCAN, and 10 and 12% in LAK. We found no measured coupling of a vacancy, or in a film.", "series": "Hyperfine couplings: oxygen vacancies in amorphous In–Zn oxide (In:Zn = 1:5)", "cell": {"name": "cell 6, site 99", "atoms_with_no_defect": "In12 Zn60 O78", "side_Å": 12.22, "film's_density_g/cm³": 5.92}, "charge": "+1", "metals_about_the_vacant_site_in_the_perfect_film": "InZn3", "atoms_within_4_Å_of_the_defect_or_described_below,_by_their_numbers_in_this_cell,_xyz_in_Å": "the vacant site: 0.00 0.00 0.00; Zn 55: -0.21 -1.25 0.20; Zn 22: -0.59 1.43 0.62; O 124: 1.61 -0.81 -0.73; Zn 36: -0.64 -0.22 -2.21; O 129: -1.60 -1.62 -1.12; O 134: 0.74 2.50 -0.35; In 3: 2.32 1.14 -0.56; O 96: 2.38 0.34 1.61; O 148: 0.60 -2.67 1.18; O 145: -0.41 1.57 2.53; O 130: -0.96 1.64 -2.48; O 106: -2.31 2.21 0.41; Zn 54: 1.18 0.58 3.08; In 9: 2.65 -1.77 1.06; O 146: 0.61 -1.42 -3.11; Zn 37: 2.07 -2.29 -1.92; Zn 69: 0.67 2.71 -2.44; O 123: 2.25 1.51 -2.77; Zn 16: -3.58 -1.51 -0.83; In 4: 0.11 3.39 3.60", "about_this_form": ["In r²SCAN this form's highest filled level lies over the conduction edge or within 0.6 eV of it, so in a larger cell the band may take its electrons.", "The perfect film here is a lower form of the cell, to which the search for this defect led."], "electrons": "one more than O²⁻, OH⁻, H⁻ and H₂ need", "energy_over_the_mean_of_the_two_neighbouring_charges'_forms_in_HSE06_in_dft,_which_is_positive_if_this_form_is_never_the_stable_one_eV": 0.5, "spin's_spread": {"r²SCAN": 0.079, "LAK": 0.073, "HSE06": 0.063}, "atom_with_the_most_spin_in_its_sphere": {"r²SCAN": "Zn 55", "LAK": "Zn 55", "HSE06": "Zn 55"}, "nuclei,_which_are_any_H_and_the_atoms_with_the_most_spin_or_contact_density": [{"nucleus": "⁶⁷Zn of atom 55", "neighbours": "O at 1.90, 1.95 and 2.09 Å; nearest metal Zn at 2.66 Å", "from_the_defect_Å": 1.29, "in_the_perfect_film": "O at 1.96, 1.97, 2.00 and 2.05 Å; nearest metal Zn at 2.77 Å", "moved_from_there_Å": 0.86, "spin_in_s,_p_and_d": {"r²SCAN": "0.056 0.050 0.006", "LAK": "0.061 0.055 0.004", "HSE06": "0.063 0.052 0.007"}, "isotropic_coupling_MHz": {"r²SCAN": 257, "LAK": 264, "HSE06": 276}, "principal_values_MHz": {"r²SCAN": [246, 250, 275], "LAK": [252, 256, 285], "HSE06": [265, 268, 295]}}, {"nucleus": "⁶⁷Zn of atom 22", "neighbours": "O at 1.89, 1.92 and 1.96 Å; nearest metal Zn at 2.75 Å", "from_the_defect_Å": 1.67, "in_the_perfect_film": "O at 1.89, 1.94, 1.94 and 2.03 Å; nearest metal Zn at 2.84 Å", "moved_from_there_Å": 0.28, "spin_in_s,_p_and_d": {"r²SCAN": "0.042 0.049 0.010", "LAK": "0.045 0.054 0.008", "HSE06": "0.048 0.053 0.009"}, "isotropic_coupling_MHz": {"r²SCAN": 187, "LAK": 191, "HSE06": 208}, "principal_values_MHz": {"r²SCAN": [177, 178, 207], "LAK": [180, 181, 213], "HSE06": [197, 198, 229]}}, {"nucleus": "¹⁷O of atom 129", "neighbours_(and_how_many_O_each_metal_has)": "Zn at 1.95 Å (3 O), Zn at 2.00 Å (4 O), Zn at 2.02 Å (3 O), Zn at 2.06 Å (4 O)", "from_the_defect_Å": 2.53, "in_the_perfect_film": "Zn at 1.97 Å (4 O), Zn at 1.98 Å (4 O), Zn at 1.98 Å (4 O), Zn at 2.06 Å (4 O)", "moved_from_there_Å": 0.2, "spin_in_s,_p_and_d": {"r²SCAN": "0.007 0.055 0.000", "LAK": "0.008 0.061 0.000", "HSE06": "0.009 0.052 0.000"}, "isotropic_coupling_MHz": {"r²SCAN": -68.4, "LAK": -70.5, "HSE06": -74.4}, "principal_values_MHz": {"r²SCAN": [-57.4, -57.9, -89.9], "LAK": [-59.7, -59.8, -92.0], "HSE06": [-63.1, -64.0, -96.1]}}, {"nucleus": "¹⁷O of atom 106", "neighbours_(and_how_many_O_each_metal_has)": "Zn at 1.89 Å (3 O), Zn at 1.91 Å (4 O), In at 2.03 Å (4 O)", "from_the_defect_Å": 3.22, "in_the_perfect_film": "Zn at 1.89 Å (4 O), Zn at 1.94 Å (4 O), In at 2.05 Å (4 O)", "moved_from_there_Å": 0.25, "spin_in_s,_p_and_d": {"r²SCAN": "0.002 0.037 0.000", "LAK": "0.002 0.040 0.000", "HSE06": "0.003 0.035 0.000"}, "isotropic_coupling_MHz": {"r²SCAN": -21.4, "LAK": -22.1, "HSE06": -22.1}, "principal_values_MHz": {"r²SCAN": [-13.9, -14.5, -35.8], "LAK": [-14.6, -15.1, -36.6], "HSE06": [-14.7, -15.3, -36.2]}}, {"nucleus": "⁶⁷Zn of atom 36", "neighbours": "O at 1.91, 1.95 and 2.02 Å; nearest metal Zn at 2.66 Å", "from_the_defect_Å": 2.32, "in_the_perfect_film": "O at 1.98, 1.98, 2.02 and 2.06 Å; nearest metal Zn at 2.92 Å", "moved_from_there_Å": 0.32, "spin_in_s,_p_and_d": {"r²SCAN": "0.002 0.000 0.006", "LAK": "0.001 0.000 0.006", "HSE06": "0.003 0.001 0.005"}, "isotropic_coupling_MHz": {"r²SCAN": 11.4, "LAK": 5.6, "HSE06": 13.8}, "principal_values_MHz": {"r²SCAN": [9.7, 11.2, 13.2], "LAK": [3.8, 5.3, 7.8], "HSE06": [12.1, 13.4, 15.9]}}, {"nucleus": "¹¹⁵In of atom 4", "neighbours": "O at 2.06, 2.13, 2.18, 2.18 and 2.19 Å; nearest metal Zn at 2.94 Å", "from_the_defect_Å": 4.95, "in_the_perfect_film": "O at 2.08, 2.15, 2.16, 2.16 and 2.17 Å; nearest metal Zn at 2.92 Å", "moved_from_there_Å": 0.06, "spin_in_s,_p_and_d": {"r²SCAN": "0.003 0.002 0.001", "LAK": "0.003 0.002 0.001", "HSE06": "0.003 0.002 0.001"}, "isotropic_coupling_MHz": {"r²SCAN": 96, "LAK": 80, "HSE06": 87}, "principal_values_MHz": {"r²SCAN": [94, 94, 101], "LAK": [77, 78, 86], "HSE06": [85, 85, 93]}}], "ESR_pattern's_standard_deviation_mT": {"whole": {"r²SCAN": 10.7, "LAK": 8.7, "HSE06": 9.4}, "without_the_nucleus_that_adds_most": {"r²SCAN": 4.1, "LAK": 2.9, "HSE06": 3.0}}, "run_times": ["r²SCAN single point with spin, and hyperfine couplings, in VASP (149 atoms): 1,321 s on 16 vCPUs (Intel Xeon).", "LAK single point with spin, and hyperfine couplings, in VASP (149 atoms): 974 s on 16 vCPUs (Intel Xeon).", "HSE06 single point with spin, and hyperfine couplings, in VASP (149 atoms): 2,569 s on 32 vCPUs (Intel Xeon)."]}